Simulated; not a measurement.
{"material": "amorphous Ge₃₅Sb₁₄Se₅₁", "nominal_atomic_percent": {"Ge": 35.0, "Sb": 14.0, "Se": 51.0}, "how_its_cells_were_made": "A learned potential (a NEP) cooled 6 melts of about 100 atoms (starting temperature 1200 K) at 0.7 K/ps, under 0.3 GPa, and another, PET-MAD, annealed them. VASP, in r²SCAN+rVV10 without spin, then relaxed each glass's atoms and volume at 0 K. The melts were cooled under a load, which was chosen to bring six trial glasses near their measured densities. So fast a quench leaves more disorder than a real glass has, and the composition may really crystallise or unmix.", "cell": "Number 6 of 6. One cell's values scatter about the glass's.", "atoms_in_the_cell": {"Ge": 35, "Sb": 14, "Se": 51}, "structure": {"method": "A learned potential's quench, last relaxed in r²SCAN+rVV10 by our DFT code.", "cubic_cell_side_angstrom": 14.008, "positions_angstrom": {"Ge": [[0.38, 5.24, 4.81], [5.07, 9.81, 11.68], [6.03, 4.22, 8.73], [7.74, 10.0, 4.23], [13.94, 8.61, 0.85], [4.75, 2.14, 4.89], [11.44, 13.27, 7.22], [1.34, 9.72, 11.62], [8.73, 8.32, 10.56], [0.5, 3.5, 11.81], [6.55, 2.92, 10.87], [8.22, 10.49, 0.49], [7.66, 0.78, 7.16], [8.75, 4.22, 3.24], [11.66, 10.58, 8.4], [2.18, 6.16, 13.25], [2.57, 5.25, 1.61], [10.87, 6.59, 5.91], [5.33, 7.9, 8.52], [3.99, 12.06, 13.88], [7.13, 13.7, 13.84], [9.79, 1.77, 11.79], [2.16, 2.03, 5.36], [9.5, 4.49, 8.5], [12.03, 0.89, 12.34], [10.78, 13.19, 1.73], [13.5, 6.13, 8.5], [0.44, 12.57, 0.97], [11.06, 4.9, 2.64], [6.01, 7.95, 13.17], [4.07, 13.2, 6.6], [10.22, 1.66, 1.85], [3.71, 5.7, 11.26], [12.7, 10.92, 3.59], [1.52, 10.68, 6.71]], "Sb": [[5.24, 5.19, 2.07], [9.24, 13.78, 10.08], [6.11, 10.93, 2.17], [8.3, 5.2, 0.79], [8.59, 11.6, 6.33], [0.2, 0.96, 9.14], [4.84, 5.71, 4.86], [8.45, 7.62, 2.61], [7.74, 6.04, 4.93], [3.02, 13.13, 9.86], [12.71, 3.33, 4.07], [11.95, 8.27, 11.41], [3.99, 8.53, 4.64], [3.31, 1.76, 0.82]], "Se": [[10.28, 10.76, 1.78], [2.06, 12.17, 12.22], [1.46, 6.71, 3.17], [5.02, 0.12, 12.85], [7.88, 11.89, 12.54], [6.02, 9.45, 5.95], [8.42, 1.78, 13.82], [13.53, 8.57, 9.36], [12.47, 13.5, 10.44], [13.16, 10.11, 12.93], [7.44, 6.14, 8.57], [3.85, 5.23, 8.77], [8.91, 3.87, 10.99], [13.06, 3.21, 9.94], [11.12, 4.04, 5.94], [10.35, 10.24, 10.76], [6.62, 3.03, 6.59], [13.27, 10.65, 6.04], [10.41, 12.92, 5.04], [4.85, 11.87, 8.38], [2.54, 8.48, 6.84], [6.79, 0.72, 9.62], [3.61, 8.22, 10.45], [2.6, 12.05, 5.14], [11.07, 6.27, 9.11], [2.28, 8.49, 13.82], [6.79, 9.69, 9.85], [5.51, 7.97, 1.53], [13.43, 0.65, 6.72], [13.01, 13.39, 2.93], [1.53, 3.19, 2.2], [5.81, 5.59, 12.46], [11.32, 12.92, 13.42], [13.94, 5.7, 12.58], [1.86, 4.23, 6.38], [5.36, 2.39, 2.42], [5.57, 13.83, 4.9], [9.89, 9.46, 7.09], [13.8, 1.91, 13.49], [1.11, 11.62, 8.91], [7.29, 13.26, 2.12], [11.1, 7.22, 3.37], [10.05, 1.32, 8.12], [0.88, 10.44, 2.32], [8.77, 1.89, 3.75], [10.86, 5.06, 0.26], [2.8, 3.17, 11.6], [13.36, 7.06, 6.04], [2.75, 13.43, 1.85], [3.2, 1.21, 7.55], [8.45, 8.36, 13.17]]}}, "density": {"method": "The volume that VASP's r²SCAN+rVV10 gave after the learned potential's quench.", "known_error": "It was about 4% under the measured density in 32 chalcogenide glasses and films.", "g_per_cm3": 5.0}, "thermal_conductivity": {"method": "Calculated by the harmonic theory of Allen and Feldman, in r²SCAN+rVV10 without spin, by our plane-wave PAW DFT code. That relaxed the cell's atoms again at its volume, to 0.003 eV/Å, and found its force constants by perturbation theory, at 300 eV and Γ. They were interpolated to 4×4×4 wavevectors. The long-ranged forces of the Born charges are left out in this cell, where the filled and empty levels at that k-point, which may be a defect's, lie within 0.5 eV, and the levels there are smeared by 0.05 eV. A mode's diffusivity sums its couplings to the others by the heat flux, and we gave that sum's delta function a Gaussian's standard deviation of 0.38 meV, which is four spacings of the lower half of the modes. The modes have Bose–Einstein statistics, and the structure is frozen at every temperature. Anharmonicity, the long free paths of sound waves, any electrons' heat and a film's interfaces are left out.", "known_error": "It usually reads low, and it failed its check on changes. For about 35 chalcogenide glasses and films at room temperature, it gave a median of about 0.75 of the measured value, and 0.6 to 1.15 for eight in ten. Most bulk selenides read about 0.7, as did Ge₂Sb₂Te₅, the best-measured film, while one laboratory's films and two Te-rich glasses mostly read high. It followed the changes among bulk Ge–Ga–Se glasses, but among like tellurides it did worse than assuming none. Other temperatures are unchecked, and many such glasses soften or crystallise below 600 K.", "at_300_k_w_per_m_k": 0.188, "along_x_y_and_z_at_300_k_w_per_m_k": [0.2, 0.193, 0.173], "by_temperature_w_per_m_k": {"100 K": 0.171, "150 K": 0.181, "200 K": 0.185, "250 K": 0.187, "300 K": 0.188, "400 K": 0.19, "500 K": 0.19, "600 K": 0.19}}, "run_times": ["r²SCAN+rVV10 relaxation, perturbation theory and Allen–Feldman sums in our DFT code (100 atoms): 892 s on 16 vCPUs (AMD EPYC)."]}